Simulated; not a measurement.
{"formula": "NaCu2H3S2O10", "space_group": "C2/m", "property": "relaxed structure and formation energy", "method": {"name": "r²SCAN", "program": "dft", "known_error": "On oxides and halides in our tests, it missed measured formation enthalpies by 0.07 eV per atom and volumes by 1% on average. Its competing phases and elements may have used any of our builds. Put on one zero, their energies agreed within 0.13 meV per atom in nine of ten, but about one magnetic run in fifty ended in another state."}, "notes": ["A learned potential took the relaxation's first steps, and DFT finished it. No distortion of lower symmetry was looked for, except any that an order of spins or orbitals brings, so the crystal may be unstable against one.", "The hull is built from a list of measured and predicted phases of these elements, in the same method. Most of those were relaxed by a learned potential and then loosely by DFT, which in a few left the potential's cell as it was.", "In our tests the cohesive energies of 22 transition metals missed by 0.4 eV per atom on average, and a compound carries its elements' errors in proportion.", "A label such as H1 counts that element's sites, in the structure's order.", "The relaxed crystal is itself among the listed phases, one from the Materials Project.", "r²SCAN can choose the wrong magnetic order, or give one to a crystal that really has none."], "caution": "Some of these results are doubtful; see the notes after them.", "structure": {"cell": {"a": 8.823, "b": 6.148, "c": 7.558, "beta": 119.63}, "sites": [["Na", "2a", 0, 0, 0], ["Cu", "4f", 0.25, 0.25, 0.5], ["H", "2c", 0, 0, 0.5], ["H", "4i", 0.208, 0, 0.7226], ["S", "4i", 0.4101, 0, 0.1961], ["O", "4i", 0.1557, 0, 0.5732], ["O", "4i", 0.2871, 0, 0.9788], ["O", "4i", 0.3127, 0, 0.309], ["O", "8j", 0.0228, 0.301, 0.2506]], "relaxed_in": "r²SCAN", "before_relaxation": {"source": "a calculated one from the Materials Project", "space_group": "C2/m", "cell": {"a": 8.904, "b": 6.295, "c": 7.668, "beta": 119.84}, "sites": [["Na", "2a", 0, 0, 0], ["Cu", "4f", 0.25, 0.25, 0.5], ["H", "2c", 0, 0, 0.5], ["H", "4i", 0.2077, 0, 0.7216], ["S", "4i", 0.4092, 0, 0.1994], ["O", "4i", 0.1555, 0, 0.5729], ["O", "4i", 0.2907, 0, 0.9823], ["O", "4i", 0.3076, 0, 0.3059], ["O", "8j", 0.0218, 0.3034, 0.2561]]}}, "values": {"formation_energy_eV_per_atom": -1.327, "energy_above_hull_meV_per_atom": 0, "cohesive_energy_eV_per_atom": 4.12, "band_gap_eV": 1.51, "gap_is_direct": false, "least_direct_gap_eV": 1.59, "density_g_per_cm3": 3.52, "volume_Å3_per_atom": 9.9, "magnetic_order": "antiferromagnetic", "kind_of_order_is_decided_in_this_method": true, "net_moment_μB_per_formula_unit": 0.0, "dimensions_of_bonding": 3, "is_polar": false, "nearest_neighbours_Å": {"H–O": 0.99, "S–O": 1.45, "Cu–O": 1.95, "Na–O": 2.58}, "neighbours": {"Na": "8 O (4 at 2.58, 2 at 2.59 and 2 at 2.62 Å)", "Cu": "6 O (2 at 1.95, 2 at 1.98 and 2 at 2.35 Å) [CuO₆ octahedron, uneven bonds, angles 86 to 94°]", "H1": "2 O at 1.20 Å (180° apart)", "H2": "1 O at 0.99 Å, facing 1 O at 1.70 Å (O–H···O 177°)", "S": "4 O (1 at 1.45, 1 at 1.48 and 2 at 1.50 Å)", "O1": "2 H at 0.99 and 1.20 Å (108° apart) and 2 Cu at 1.95 Å (Cu–O–Cu 104°)", "O2": "1 S at 1.45 Å and 1 Na at 2.62 Å", "O3": "1 S at 1.48 Å, 2 Cu at 2.35 Å and 1 Na at 2.59 Å", "O4": "1 S at 1.50 Å, 1 Cu at 1.98 Å (S–O–Cu 128°) and 1 Na at 2.58 Å"}, "shortest_distances_of_other_pairs_Å": {"Cu–Cu": 3.07, "Na–Cu": 3.64}, "lowest_mixture_of_other_formulas": [{"formula": "CuSO4·H2O", "space_group": "P-1", "share_of_atoms": 0.5, "formation_energy_eV_per_atom": -1.187, "structure_is_from": "the Materials Project"}, {"formula": "Na2Cu(SO4)2·2H2O", "space_group": "P2_1/c", "share_of_atoms": 0.264, "formation_energy_eV_per_atom": -1.465, "structure_is_from": "the Materials Project"}, {"formula": "Na2Cu(SO4)2", "space_group": "P-1", "share_of_atoms": 0.181, "formation_energy_eV_per_atom": -1.644, "structure_is_by_analogy": true}, {"formula": "CuO", "space_group": "C2/c", "share_of_atoms": 0.056, "formation_energy_eV_per_atom": -0.771, "structure_is_from": "the Materials Project"}], "energy_above_that_mixture_meV_per_atom": -7}, "measured": ["Measured: density 3.54 g/cm³ (natrochalcite, X-ray cell).", "Measured: density 3.54 g/cm³ (natrochalcite, calculated from measured cell, X-ray cell)."], "notes_on_the_results": {"notes": ["The lowest orders that were compared lie within 1 meV per magnetic atom of each other, so in this method the crystal would order only below about 10 K, if at all, unless other pairs of spins couple more strongly.", "Through its 8 O, Na shares edges with 4 Cu and 2 S, and corners with 4 S. Through its 6 O, Cu shares edges with 2 Na and 2 Cu, and corners with 4 S. Through its 4 O, S shares an edge with 1 Na, and corners with 2 Na and 4 Cu.", "The formation energy is relative to bcc Na, fcc Cu, H₂ molecules, orthorhombic S₈ and O₂ molecules.", "Another structure of this formula, one from the Materials Project in space group Cm, is level with the crystal, and has nearly the same volume.", "The band gap is indirect, from the zone-boundary point k = (0, 0, 0.5) to the zone-boundary point k = (0.5, 0.5, 0). The least direct gap lies at the zone-boundary point k = (0, 0, 0.5). Here k is in the reciprocal axes of the conventional cell.", "Without a U, the gap in r²SCAN of a compound with moments on an open d shell can be several times too narrow."]}, "run_times": {"relaxation_and_ground_state": ["The learned potential PET-MAD, first guess at the structure, which DFT may not use (18 atoms): 12 s on 4 vCPUs (Intel Xeon).", "r²SCAN single point, 6 runs (18 atoms, 60 k-points): from 7 s (light settings) to 16 s (spin-polarised) on 4 vCPUs (Intel Xeon), summing to 67 s.", "r²SCAN single point, 11 runs (spin-polarised): from 5 s (18 atoms, 60 k-points, light settings) to 25 s (18 atoms, 245 k-points) on 16 vCPUs, summing to 2.1 min.", "r²SCAN relaxation (18 atoms, 60 k-points, spin-polarised, 7 steps): 13 s on 16 vCPUs (Intel Xeon).", "r²SCAN single point with band energies, 2 runs (18 atoms, 245 k-points, spin-polarised): 21 s (bands at 67 k-points) and 43 s (bands at 186 k-points) on 16 vCPUs (Intel Xeon).", "Together these used 59 vCPU-minutes."]}}